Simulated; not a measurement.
{"formula": "KPuP2S7", "space_group": "P2_1/c", "property": "a calculation that gave no result", "of": {"calculation": "the electrons' response", "settings": {"functional": "hse06"}}, "method": {"name": "the electrons' response in HSE06, for the crystal as relaxed in r²SCAN", "program": "dft"}, "notes": ["The remaining notes are on the crystal's structure and ground state.", "A partly filled 5f shell has several states in r²SCAN, and a calculation can end in one that is up to 0.1 eV per atom above the lowest, with another gap and another ranking of the magnetic orders.", "r²SCAN puts the filled 5f levels of plutonium too high and the empty ones too low, so the real gap may be much wider than r²SCAN's.", "With spin–orbit coupling a gap in r²SCAN is usually too narrow, so it needn't be nearer the real one than the gap without.", "r²SCAN can choose the wrong magnetic order, or give one to a crystal that really has none."], "caution": "The crystal's structure or ground state is in some doubt; see the notes after the results.", "structure": {"cell": {"a": 9.789, "b": 12.351, "c": 9.064, "beta": 90.4}, "sites": [["K", "4e", 0.1003, 0.1938, 0.1317], ["Pu", "4e", 0.3591, 0.6408, 0.6099], ["P", "4e", 0.2269, 0.6014, 0.9784], ["P", "4e", 0.3117, 0.0385, 0.804], ["S", "4e", 0.132, 0.7084, 0.1105], ["S", "4e", 0.1344, 0.5554, 0.7901], ["S", "4e", 0.1642, 0.5222, 0.4337], ["S", "4e", 0.2483, 0.0537, 0.5802], ["S", "4e", 0.3497, 0.1957, 0.8526], ["S", "4e", 0.4114, 0.6664, 0.929], ["S", "4e", 0.4796, 0.5571, 0.3227]], "relaxed_in": "r²SCAN", "starting_structure": "a measured one from the Crystallography Open Database"}, "ground_state": {"method": "r²SCAN", "program": "dft", "energy_above_hull_meV_per_atom": 0, "magnetic_order": "ferromagnetic", "kind_of_order_is_decided_in_this_method": false}, "notes_on_the_results": {"notes": ["It was stopped before it finished.", "The remaining notes are on the crystal's structure and ground state.", "The ground state's moments on plutonium are the spins alone, without the orbital moments that spin–orbit coupling brings. The real moments on plutonium, and their order, may be quite different, or they may vanish.", "The magnetic order is undecided, since the lowest states are too close to rank with confidence.", "The ground state's band edges weren't searched for again with spin–orbit coupling, so its gap with that may be too wide."]}, "run_times": {"this_calculation": ["HSE06 single point (44 atoms, 8 k-points, spin-polarised): 1.7 h on 16 vCPUs (Intel Xeon).", "HSE06 DFPT permittivity and Born charges with their ground state, unfinished (44 atoms, 8 k-points, spin-polarised): 10 h on 32 vCPUs (Intel Xeon).", "Together these used 347 vCPU-hours."]}}